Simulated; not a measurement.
{"formula": "Sr2CrPaS6", "space_group": "P2_1/c", "property": "altermagnetism and spin splitting", "method": {"name": "r²SCAN", "program": "dft", "known_error": "Its classing of a given order agreed with a second analysis for all 137 antiferromagnets in our tests, and r²SCAN overstated the largest splitting by 40% in the one metal that we set against photoemission (Yang et al., arXiv:2405.12575)."}, "notes": ["The remaining notes are on the crystal's structure and ground state.", "Few compounds of Pa have been made, so a missing competing phase is likelier than usual.", "r²SCAN can choose the wrong magnetic order, or give one to a crystal that really has none."], "caution": "The crystal's structure or ground state is in some doubt; see the notes after the results.", "values": {"is_altermagnet": true, "largest_spin_moment_within_a_sphere_μB": 2.71, "wave_type": "d", "mean_splitting_in_the_top_1_eV_of_filled_states_eV": 0.024, "mean_splitting_in_the_bottom_1_eV_of_empty_states_eV": 0.01, "largest_splitting_in_those_filled_states_eV": 0.123, "is_clearly_below_other_sorts_of_order": true, "best_other_order_less_best_altermagnet_meV_per_magnetic_atom": 1.4}, "structure": {"cell": {"a": 6.774, "b": 7.073, "c": 11.797, "beta": 124.25}, "sites": [["Sr", "4e", 0.2254, 0.0706, 0.7468], ["Cr", "2a", 0, 0, 0], ["Pa", "2d", 0.5, 0, 0.5], ["S", "4e", 0.1431, 0.211, 0.4549], ["S", "4e", 0.2466, 0.692, 0.455], ["S", "4e", 0.327, 0.0162, 0.239]], "relaxed_in": "r²SCAN", "starting_structure": "a calculated one from the Alexandria database"}, "ground_state": {"method": "r²SCAN", "program": "dft", "energy_above_hull_meV_per_atom": 0, "magnetic_order": "antiferromagnetic"}, "notes_on_the_results": {"notes": ["In the calculated order, spins are parallel out to 6.77 Å, and opposed in all of the Cr–Cr pairs at 6.88 Å and in all at 6.94 Å. The real crystal's pattern can be another.", "It is an altermagnet, of d-wave type. No translation or inversion takes one spin's atoms to the other's, but a twofold screw rotation does. So the two spins' bands are split, with a sign that changes across two surfaces through Γ. Of the orders that were searched, the best that isn't an altermagnet lies 1.4 meV per Cr higher. That compares the best order of each sort on the structure and k-points of the search's rougher runs, and so leaves out what each gains by relaxing. An order that alternates from cell to cell is no altermagnet. For each of the 7 distinct ways to double the cell, the one that is most like this order was also run, with no atom moved from this order's own relaxed structure. The lowest of those, which alternates across the (1 1 −1) planes, lies 1.4 meV per Cr higher. The energy that is given for the best other order counts the lowest of the doubled cells too.", "The splittings leave out spin–orbit coupling, and are between each band and the same band of the other spin at its k-point. A mean splitting is over a mesh of 251 k-points that is skewed to keep off the planes where symmetry allows no splitting. The largest splitting found in the top 1 eV of the filled states is 0.12 eV, between −0.64 and −0.52 eV from the valence top, at a point near k = (0.33, 0.1, −0.46). Bands are paired in order of energy, which understates a splitting where they cross. Here k is in the reciprocal axes of the conventional cell.", "The remaining notes are on the crystal's structure and ground state.", "Without a U, the gap in r²SCAN of a compound with moments on an open d shell can be several times too narrow."]}, "run_times": {"this_property": ["r²SCAN single point with band energies (20 atoms, 90 k-points, bands at 125 k-points, spin-polarised): 50 s on 16 vCPUs (Intel Xeon).", "r²SCAN single point, 8 runs (spin-polarised): from 25 s (20 atoms, 64 k-points) to 1.9 min (40 atoms, 32 k-points) on 16 vCPUs (Intel Xeon), summing to 8.4 min.", "Together these used 2.5 vCPU-hours."]}}